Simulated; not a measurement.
{"subject": "A step of wet etching: the Ti–N bond of Ti(OOH)(OH)₂–NHTi(OH)₃, attacked in water by HCl, with 3 further water molecules", "context": "The cluster is a free molecule that stands for one site of titanium nitride in peroxide, with no lattice to hold it. A metal starts with at most four neighbours here, fewer than it has in many solids, and so may react far more easily than its film. Its levels include its uptake of water, which is taken to be fast, so they aren't like for like with a nonmetal's. It can take up only the case's own few waters, which it shares with any second metal, so it may still have too few. The etchant is met in hydrochloric acid and the SC-2 clean. Clusters and etchants are crossed systematically, so this needn't be a workable etch, and one step's rate isn't a film's etch rate.", "cluster_smiles": "O[O][Ti:1]([OH])([OH])[NH:2][Ti]([OH])([OH])[OH]", "etchant_smiles": "[ClH:3]", "numbered_atoms": "1 is the centre, 2 leaves it, and 3 or an atom like it attacks. Protons on N, O, S and halogens are free to move, so the names are of the starting forms.", "total_charge": 0, "method": {"search": "A learned potential (OrbMol-v2), with a correction for the solvent that we fitted to DFT, searched at random for the complexes, intermediates and saddles, with protons passing directly or by way of the other molecules. It kept only paths on which the named etchant breaks the named bond, though a water may bind the centre too, and which leave the cluster's other bonds whole. So an attack by another of the molecules, on another bond or on a capping group may be faster. It also left out structures with a further bridge to a metal, which can be much lower. Most of that search ran on a quicker network that we taught to copy the potential, which then refined the lowest. A second search tried more of the waters on each metal, and other ways of sharing them and their protons, at the minima and saddles of the likelier paths, and a third did so again at those that then seemed to decide the barrier. DFT converged those that seemed clearly lower, and ωB97M-V chose among them. B3LYP-D4 binds each of a metal's ligands about 10 kJ/mol more weakly than ωB97M-V. That, and its liking for H₃O⁺, were then allowed for in choosing those forms, the paths and the side wells. All structures are closed shells, so no path by way of radicals, or of the solid's own electrons and holes, was searched.", "structures_and_vibrations": "B3LYP-D4 in PySCF, in a C-PCM continuum of water with SMD's radii (but at least 2 Å for metals), then converged the lowest candidates, followed each saddle downhill to both its ends by relaxations in short steps, and gave the vibrations, by differences of its forces. Its basis is def2-SVP on H to F, and def2-TZVP on heavier atoms without the main groups' f functions, with diffuse functions on N, chalcogens and halogens. Every structure, vibration and energy here is from DFT or beyond. ", "energies": "Final energies are single points by PySCF, in the def2-TZVPD basis with density fitting, in SMD's continuum of water at 25 °C, with SMD18's radii for Br and I and at least 2 Å for each metal. Elements past Kr have def2's scalar-relativistic core potentials, and there is no other relativity, no spin–orbit coupling and no counterpoise correction. The second continuum is C-PCM, with 1.2 times the van der Waals radii (1.32 Å for H, and at least 2.4 Å for metals) and no surface tensions. The values in a vacuum are on the same structures. There most ions with two or more negative charges don't bind their last electrons, which only the basis holds in. CCSD(T) is a composite estimate of its basis limit in a vacuum, with ωB97M-V's solvation energy added: Hartree–Fock in quadruple zeta, MP2's correlation extrapolated from triple and quadruple zeta (both by PySCF), and Psi4's DLPNO-CCSD(T) less its local MP2 in triple zeta, with its normal cut-offs, but for a tight one on pairs and looser ones on triples. The bases are jun-cc-pV(n+d)Z for H, B to F and Al to Cl, cc-pwCVnZ for the d block, and aug-cc-pwCVnZ less its highest diffuse shell for the heavier p block, with core potentials from Cu on. The d block's outer cores and the heavier p block's d shells are correlated, and other cores are frozen. On 14 small reactions of ours, the local approximation was 0.014 eV (0.6% of their mean size) from canonical CCSD(T) on average, and at most 0.04 eV (3%), and bound every complex a little too weakly.", "charges_and_bond_orders": "Charges, Wiberg's bond orders (both in intrinsic atomic orbitals) and frontier levels are ωB97M-V's in SMD. Atoms are numbered by their lines in that point's own structure, and angles are in degrees.", "free_energies": "A free energy adds to each method's energy the zero-point and thermal terms of a rigid rotor and harmonic oscillator, with Grimme's free-rotor entropy for soft modes, at 1 mol/L. Each state is the lowest arrangement that was found for it, with no symmetry number or entropy of conformers, so values are for one bond. Changes of conformer and of hydrogen bonds, the moves of protons away from an intermediate's centre or within the reactants' and products' complexes, and a metal's uptake of water are all taken to be fast.", "barriers_and_rates": "The barrier is the largest rise in free energy along the path, from the separate reactants, their complex, or any intermediate that is reached before that rise's top. B3LYP-D4, with estimated thermal terms, judges which minima off the path are so reached. But where such a minimum seemed deep enough to raise the barrier, and its way in lay within about 30 kJ/mol of that top, ωB97M-V at 25 °C settles it for all methods. Every method's barrier is along the path that is lowest by ωB97M-V, which needn't be its own lowest. Rates are Eyring's, with no tunnelling or recrossing. The continuum is that of pure water at 25 °C at every temperature, which is a rough stand-in for a hot or concentrated bath, and its own entropy is counted in the energy. Bringing molecules together costs a gas's entropy here, so a barrier from the separate reactants probably grows too fast with temperature, by roughly 15 kJ/mol in 100 K, and these rates give no reliable activation energy."}, "known_errors": "These calculations missed their check against measurements, in every method. On 31 measured rates of molecules in water, ωB97M-V's barriers are 13 kJ/mol (17%) off on average, which is over a hundredfold in rate. It orders 49 of 53 clearly different pairs of molecules' rates rightly, but its differences are about as far off as the measured ones are large. Against 19 etch rates of Si, Ge and their compounds, each taken as one site's barrier, it's 27 kJ/mol (30%) off, and orders only 16 of 21 clear pairs rightly, so it doesn't predict selectivities. Its 22 activation energies are 30 kJ/mol (51%) too low on average. No molecule tested an oxidation, fluoride's attack on Si, or any bond of Si or Ge but Si–O, and nothing tested HfO₂, ZrO₂, a low-k film or any III–V compound but AlN. For metals, ωB97M-V's barriers are 15 kJ/mol (29%) too low on average for eight exchanges on dissolved Al and Ga. Against nine etch rates of metals' oxides they are 44 (54%) too low, and order only 8 of 14 clear pairs rightly. In our own tests, three new searches in place of the one, with an earlier and less thorough way of following them up, moved 102 barriers by 4 kJ/mol (6%) on average, 13 of them by over 10, and by at most 26. Converging and vibrating the structures again in a triple-zeta basis on every atom moved 21 smaller cases' barriers by 1.2 kJ/mol (1.4%) on average, and by at most 4. The forces leave out the grid's response. Adding it, on a finer grid, moved 34 structures' free energies by 0.3 kJ/mol on average (0.4% of a typical barrier), and by at most 3.", "separate_reactants": {"about": "The zero of every level is the cluster alone at 1 mol/L, and the etchant together with its waters at 1 mol/L, each in the continuum. That leaves out the coming together of Cl⁻ and H₃O⁺ from a dilute bath, whose free energy is +22 kJ/mol by ωB97M-V at 1 mol/L, from three waters round each. The cluster's form has NH₂(Ti)(Ti) and O(Ti) in place of the named form's NH(Ti)(Ti) and OH(Ti), since none was found that is clearly lower by ωB97M-V. Its metal has taken up no more water there, so the other levels include any that it then binds.", "cluster": {"centre": "Ti3", "centre's_charge": 1.51, "centre's_neighbours": [{"atoms": "Ti3–N6", "group": "NH₂(Ti), which leaves", "length_ang": 2.068, "bond_order": 0.58, "charge": -0.94, "hydrogen_bonds_accepted": 0}, {"atoms": "Ti3–O1", "group": "OH(O)", "length_ang": 2.08, "bond_order": 0.37, "charge": -0.38, "hydrogen_bonds_accepted": 0, "angle_from_the_leaving_atom": 87}, {"atoms": "Ti3–O2", "group": "O(O)", "length_ang": 1.869, "bond_order": 0.8, "charge": -0.42, "hydrogen_bonds_accepted": 0, "angle_from_the_leaving_atom": 120}, {"atoms": "Ti3–O4", "group": "OH", "length_ang": 1.803, "bond_order": 1.06, "charge": -0.74, "hydrogen_bonds_accepted": 0, "angle_from_the_leaving_atom": 98}, {"atoms": "Ti3–O5", "group": "OH", "length_ang": 1.798, "bond_order": 1.06, "charge": -0.75, "hydrogen_bonds_accepted": 0, "angle_from_the_leaving_atom": 110}], "highest_filled_eV": -10.706, "lowest_empty_eV": 0.516}, "etchant_with_its_waters": {"molecules": "Cl⁻ + H₃O⁺ + 2 H₂O", "highest_filled_eV": -9.665}}, "mechanism": "binding first: the metal takes a new group, beside its waters or in place of one, and the bond breaks afterwards", "lowest_path_found": [{"point": "the reactants' complex", "molecules": "Ti₂H₁₂NO₉⁺ + Cl⁻ + H₂O", "free_energy_at_25_C_kJ_per_mol": {"ωB97M-V": -64.0, "PBE0-D3(BJ)": -43.8, "r²SCAN-D4": -47.9, "LC-ωPBE-D3(BJ)": -57.9, "ωB97M-V in C-PCM": -74.8}, "energy_without_thermal_terms_by_ωB97M-V_kJ_per_mol": -134.4, "centre": "Ti3", "centre's_charge": 1.47, "centre's_neighbours": [{"atoms": "Ti3–N6", "group": "NH₂(Ti), which leaves", "length_ang": 2.051, "bond_order": 0.61, "charge": -0.93, "hydrogen_bonds_accepted": 0}, {"atoms": "Ti3–O1", "group": "OH(O)", "length_ang": 2.104, "bond_order": 0.33, "charge": -0.39, "hydrogen_bonds_accepted": 0, "angle_from_the_leaving_atom": 85}, {"atoms": "Ti3–O2", "group": "O(O)", "length_ang": 1.895, "bond_order": 0.74, "charge": -0.45, "hydrogen_bonds_accepted": 0, "angle_from_the_leaving_atom": 121}, {"atoms": "Ti3–O4", "group": "OH", "length_ang": 1.81, "bond_order": 1.04, "charge": -0.76, "hydrogen_bonds_accepted": 0, "angle_from_the_leaving_atom": 106}, {"atoms": "Ti3–O5", "group": "OH", "length_ang": 1.789, "bond_order": 1.1, "charge": -0.74, "hydrogen_bonds_accepted": 0, "angle_from_the_leaving_atom": 102}]}, {"point": "saddle 1", "what": "Between the two ends of its descents, Ti3–Cl11 forms.", "unstable_mode_per_cm": "137i", "that_mode_mostly_changes": ["Ti3–Cl11"], "free_energy_at_25_C_kJ_per_mol": {"ωB97M-V": -31.1, "PBE0-D3(BJ)": -10.9, "r²SCAN-D4": -15.5, "LC-ωPBE-D3(BJ)": -24.4, "ωB97M-V in C-PCM": -38.5}, "energy_without_thermal_terms_by_ωB97M-V_kJ_per_mol": -106.5, "centre": "Ti3", "centre's_charge": 1.47, "centre's_neighbours": [{"atoms": "Ti3–N6", "group": "NH₂(Ti), which leaves", "length_ang": 2.053, "bond_order": 0.61, "charge": -0.93, "hydrogen_bonds_accepted": 0}, {"atoms": "Ti3–O1", "group": "OH(O)", "length_ang": 2.078, "bond_order": 0.39, "charge": -0.37, "hydrogen_bonds_accepted": 0, "angle_from_the_leaving_atom": 83}, {"atoms": "Ti3–O2", "group": "O(O)", "length_ang": 1.884, "bond_order": 0.78, "charge": -0.42, "hydrogen_bonds_accepted": 0, "angle_from_the_leaving_atom": 116}, {"atoms": "Ti3–O4", "group": "OH", "length_ang": 1.819, "bond_order": 1.01, "charge": -0.77, "hydrogen_bonds_accepted": 0, "angle_from_the_leaving_atom": 117}, {"atoms": "Ti3–O5", "group": "OH", "length_ang": 1.858, "bond_order": 0.87, "charge": -0.79, "hydrogen_bonds_accepted": 1, "angle_from_the_leaving_atom": 103}, {"atoms": "Ti3–Cl11", "group": "Cl", "length_ang": 2.993, "bond_order": 0.2, "charge": -0.74, "hydrogen_bonds_accepted": 1, "angle_from_the_leaving_atom": 79}]}, {"point": "intermediate 1", "what": "an intermediate with the bond whole, and a new group other than water on the metal", "molecules": "Ti₂H₁₂NO₉Cl + H₂O", "free_energy_at_25_C_kJ_per_mol": {"ωB97M-V": -38.3, "PBE0-D3(BJ)": -11.9, "r²SCAN-D4": -16.4, "LC-ωPBE-D3(BJ)": -30.7, "ωB97M-V in C-PCM": -44.8}, "energy_without_thermal_terms_by_ωB97M-V_kJ_per_mol": -119.7, "centre": "Ti3", "centre's_charge": 1.32, "centre's_neighbours": [{"atoms": "Ti3–N6", "group": "NH₂(Ti), which leaves", "length_ang": 2.111, "bond_order": 0.53, "charge": -0.93, "hydrogen_bonds_accepted": 0}, {"atoms": "Ti3–O2", "group": "O(O)", "length_ang": 1.932, "bond_order": 0.66, "charge": -0.47, "hydrogen_bonds_accepted": 1, "angle_from_the_leaving_atom": 94}, {"atoms": "Ti3–O4", "group": "OH₂", "length_ang": 2.199, "bond_order": 0.28, "charge": -0.71, "hydrogen_bonds_accepted": 0, "angle_from_the_leaving_atom": 156}, {"atoms": "Ti3–O5", "group": "O", "length_ang": 1.652, "bond_order": 1.85, "charge": -0.67, "hydrogen_bonds_accepted": 1, "angle_from_the_leaving_atom": 101}, {"atoms": "Ti3–Cl11", "group": "Cl", "length_ang": 2.39, "bond_order": 0.61, "charge": -0.58, "hydrogen_bonds_accepted": 0, "angle_from_the_leaving_atom": 90}]}, {"point": "held point 1", "what": "No lower saddle was found for this part, in which Ti3–N6 breaks. In its place this is the structure relaxed with Ti3–N6 held apart, from which DFT falls to the bonded side when it's let go.", "force_left_on_that_bond_eV_per_ang": 0.03, "free_energy_at_25_C_kJ_per_mol": {"ωB97M-V": -3.1, "PBE0-D3(BJ)": 17.9, "r²SCAN-D4": 16.3, "LC-ωPBE-D3(BJ)": 3.2, "ωB97M-V in C-PCM": -9.7}, "energy_without_thermal_terms_by_ωB97M-V_kJ_per_mol": -64.1, "centre": "Ti3", "centre's_charge": 1.33, "centre's_neighbours": [{"atoms": "Ti3–N6", "group": "NH₂(Ti), which leaves", "length_ang": 3.689, "bond_order": 0, "charge": -0.91, "hydrogen_bonds_accepted": 0}, {"atoms": "Ti3–O2", "group": "O(O)", "length_ang": 1.981, "bond_order": 0.55, "charge": -0.47, "hydrogen_bonds_accepted": 2, "angle_from_the_leaving_atom": 68}, {"atoms": "Ti3–O4", "group": "OH₂", "length_ang": 2.052, "bond_order": 0.42, "charge": -0.72, "hydrogen_bonds_accepted": 0, "angle_from_the_leaving_atom": 89}, {"atoms": "Ti3–O5", "group": "O", "length_ang": 1.633, "bond_order": 1.98, "charge": -0.64, "hydrogen_bonds_accepted": 0, "angle_from_the_leaving_atom": 167}, {"atoms": "Ti3–Cl11", "group": "Cl", "length_ang": 2.366, "bond_order": 0.65, "charge": -0.56, "hydrogen_bonds_accepted": 0, "angle_from_the_leaving_atom": 78}, {"atoms": "Ti3–O13", "group": "OH₂", "length_ang": 2.114, "bond_order": 0.35, "charge": -0.71, "hydrogen_bonds_accepted": 0, "angle_from_the_leaving_atom": 65}]}, {"point": "the products' complex", "molecules": "TiH₁₀NO₅⁺ + TiH₂O₄Cl⁻ + H₂O", "free_energy_at_25_C_kJ_per_mol": {"ωB97M-V": -120.2, "PBE0-D3(BJ)": -104.4, "r²SCAN-D4": -115.0, "LC-ωPBE-D3(BJ)": -111.5, "ωB97M-V in C-PCM": -130.0}, "energy_without_thermal_terms_by_ωB97M-V_kJ_per_mol": -190.0, "centre": "Ti3", "centre's_charge": 1.42, "centre's_neighbours": [{"atoms": "Ti3–N6", "group": "NH₃(Ti), which leaves", "length_ang": 5.957, "bond_order": 0, "charge": -0.79, "hydrogen_bonds_accepted": 0}, {"atoms": "Ti3–O1", "group": "O(O)", "length_ang": 1.893, "bond_order": 0.71, "charge": -0.44, "hydrogen_bonds_accepted": 1}, {"atoms": "Ti3–O2", "group": "O(O)", "length_ang": 1.886, "bond_order": 0.73, "charge": -0.44, "hydrogen_bonds_accepted": 1}, {"atoms": "Ti3–O5", "group": "OH", "length_ang": 1.815, "bond_order": 1.0, "charge": -0.77, "hydrogen_bonds_accepted": 0}, {"atoms": "Ti3–O8", "group": "OH", "length_ang": 1.867, "bond_order": 0.79, "charge": -0.78, "hydrogen_bonds_accepted": 2}, {"atoms": "Ti3–Cl11", "group": "Cl", "length_ang": 2.337, "bond_order": 0.7, "charge": -0.54, "hydrogen_bonds_accepted": 0}]}], "barrier": {"at_25_C_kJ_per_mol": {"ωB97M-V": 60.9, "PBE0-D3(BJ)": 61.8, "r²SCAN-D4": 64.1, "LC-ωPBE-D3(BJ)": 61.2, "ωB97M-V in C-PCM": 65.1}, "range_over_the_methods_kJ_per_mol": 4.2, "that_range_as_percent_of_ωB97M-V's_barrier": 7, "by_ωB97M-V_it_runs": "from the reactants' complex to held point 1", "its_parts_by_ωB97M-V_kJ_per_mol": {"energy_in_a_vacuum": 84.7, "the_continuum": -14.4, "zero_point_energy": -7.1, "thermal_enthalpy": 2.2, "minus_T_times_entropy": -4.5}, "the_same_rise_by_the_structures'_B3LYP-D4_kJ_per_mol": 42.9}, "rates": [{"celsius": 25, "barrier_by_ωB97M-V_kJ_per_mol": 60.9, "log10_of_the_rate_per_second_with_1_mol_per_L_of_etchant_with_its_parts_together": {"ωB97M-V": 2.1, "PBE0-D3(BJ)": 2.0, "r²SCAN-D4": 1.6, "LC-ωPBE-D3(BJ)": 2.1, "ωB97M-V in C-PCM": 1.4}}, {"celsius": 80, "barrier_by_ωB97M-V_kJ_per_mol": 60.4, "log10_of_the_rate_per_second_with_1_mol_per_L_of_etchant_with_its_parts_together": {"ωB97M-V": 3.9, "PBE0-D3(BJ)": 3.8, "r²SCAN-D4": 3.5, "LC-ωPBE-D3(BJ)": 3.9, "ωB97M-V in C-PCM": 3.3}}], "another_path": {"mechanism": "binding first: the metal takes a new group, beside its waters or in place of one, and the bond breaks afterwards", "points": ["the reactants' complex", "saddle 1", "intermediate 1", {"point": "saddle 2", "what": "Between the two ends of its descents, H23 moves from O12 to O2.", "unstable_mode_per_cm": "378i", "that_mode_mostly_changes": ["O2–H23", "O12–H23"], "free_energy_at_25_C_kJ_per_mol": {"ωB97M-V": -6.0, "PBE0-D3(BJ)": 2.5, "r²SCAN-D4": 2.5, "LC-ωPBE-D3(BJ)": -4.9, "ωB97M-V in C-PCM": -5.7}, "energy_without_thermal_terms_by_ωB97M-V_kJ_per_mol": -74.7, "centre": "Ti3", "centre's_charge": 1.31, "centre's_neighbours": [{"atoms": "Ti3–N6", "group": "NH₂(Ti), which leaves", "length_ang": 2.18, "bond_order": 0.41, "charge": -0.92, "hydrogen_bonds_accepted": 0}, {"atoms": "Ti3–O2", "group": "O(O)", "length_ang": 2.071, "bond_order": 0.42, "charge": -0.46, "hydrogen_bonds_accepted": 1, "angle_from_the_leaving_atom": 83}, {"atoms": "Ti3–O4", "group": "OH", "length_ang": 1.913, "bond_order": 0.72, "charge": -0.83, "hydrogen_bonds_accepted": 1, "angle_from_the_leaving_atom": 86}, {"atoms": "Ti3–O5", "group": "O", "length_ang": 1.646, "bond_order": 1.92, "charge": -0.69, "hydrogen_bonds_accepted": 0, "angle_from_the_leaving_atom": 99}, {"atoms": "Ti3–Cl11", "group": "Cl", "length_ang": 2.453, "bond_order": 0.53, "charge": -0.58, "hydrogen_bonds_accepted": 1, "angle_from_the_leaving_atom": 158}], "other_changing_bonds": [{"atoms": "O2–H23", "length_ang": 1.263, "bond_order": 0.37}, {"atoms": "O12–H23", "length_ang": 1.159, "bond_order": 0.47}]}, {"point": "intermediate 2", "what": "an intermediate with the bond whole, and a new group other than water on the metal", "molecules": "Ti₂H₁₂NO₉Cl + H₂O", "free_energy_at_25_C_kJ_per_mol": {"ωB97M-V": -26.9, "PBE0-D3(BJ)": -0.4, "r²SCAN-D4": -5.5, "LC-ωPBE-D3(BJ)": -19.9, "ωB97M-V in C-PCM": -38.7}, "energy_without_thermal_terms_by_ωB97M-V_kJ_per_mol": -108.6, "centre": "Ti3", "centre's_charge": 1.28, "centre's_neighbours": [{"atoms": "Ti3–N6", "group": "NH₂(Ti), which leaves", "length_ang": 2.123, "bond_order": 0.47, "charge": -0.93, "hydrogen_bonds_accepted": 0}, {"atoms": "Ti3–O2", "group": "OH(O)", "length_ang": 2.251, "bond_order": 0.26, "charge": -0.39, "hydrogen_bonds_accepted": 0, "angle_from_the_leaving_atom": 82}, {"atoms": "Ti3–O4", "group": "OH", "length_ang": 1.904, "bond_order": 0.75, "charge": -0.82, "hydrogen_bonds_accepted": 1, "angle_from_the_leaving_atom": 89}, {"atoms": "Ti3–O5", "group": "O", "length_ang": 1.646, "bond_order": 1.92, "charge": -0.69, "hydrogen_bonds_accepted": 0, "angle_from_the_leaving_atom": 103}, {"atoms": "Ti3–Cl11", "group": "Cl", "length_ang": 2.398, "bond_order": 0.6, "charge": -0.59, "hydrogen_bonds_accepted": 0, "angle_from_the_leaving_atom": 148}]}, {"point": "held point 2", "what": "No lower saddle was found for this part, in which Ti3–N6 breaks. In its place this is the structure relaxed with Ti3–N6 held apart, from which DFT falls to the bonded side when it's let go.", "force_left_on_that_bond_eV_per_ang": 0.07, "free_energy_at_25_C_kJ_per_mol": {"ωB97M-V": 7.3, "PBE0-D3(BJ)": 25.5, "r²SCAN-D4": 26.5, "LC-ωPBE-D3(BJ)": 13.7, "ωB97M-V in C-PCM": 1.5}, "energy_without_thermal_terms_by_ωB97M-V_kJ_per_mol": -57.3, "centre": "Ti3", "centre's_charge": 1.31, "centre's_neighbours": [{"atoms": "Ti3–N6", "group": "NH₂(Ti), which leaves", "length_ang": 3.688, "bond_order": 0, "charge": -0.9, "hydrogen_bonds_accepted": 0}, {"atoms": "Ti3–O2", "group": "OH(O)", "length_ang": 2.175, "bond_order": 0.29, "charge": -0.39, "hydrogen_bonds_accepted": 0, "angle_from_the_leaving_atom": 76}, {"atoms": "Ti3–O4", "group": "OH₂", "length_ang": 2.097, "bond_order": 0.35, "charge": -0.72, "hydrogen_bonds_accepted": 0, "angle_from_the_leaving_atom": 87}, {"atoms": "Ti3–O5", "group": "O", "length_ang": 1.638, "bond_order": 1.96, "charge": -0.66, "hydrogen_bonds_accepted": 0, "angle_from_the_leaving_atom": 171}, {"atoms": "Ti3–Cl11", "group": "Cl", "length_ang": 2.383, "bond_order": 0.62, "charge": -0.56, "hydrogen_bonds_accepted": 0, "angle_from_the_leaving_atom": 67}, {"atoms": "Ti3–O13", "group": "OH", "length_ang": 1.884, "bond_order": 0.8, "charge": -0.82, "hydrogen_bonds_accepted": 1, "angle_from_the_leaving_atom": 72}]}, "the products' complex"], "barrier_at_25_C_kJ_per_mol": {"ωB97M-V": 71.2, "PBE0-D3(BJ)": 69.3, "r²SCAN-D4": 74.4, "LC-ωPBE-D3(BJ)": 71.6, "ωB97M-V in C-PCM": 76.3}}, "net_reaction": {"about": "That bond's reaction with the neutral reagent, between separate molecules in the continuum with no explicit water, each at 1 mol/L but for water, which is pure. The form of O[O][Ti]([OH])([OH])[NH][Ti]([OH])([OH])[OH] that is used has NH₂(Ti)(Ti) and O(Ti) in place of the named form's NH(Ti)(Ti) and OH(Ti), since none was found that is clearly lower by ωB97M-V. The form of [NH2][Ti]([OH])([OH])[OH] that is used has NH₃(Ti) and O(Ti) in place of the named form's NH₂(Ti) and OH(Ti), since none was found that is clearly lower by ωB97M-V. Against eight measured equilibria, ωB97M-V's net reactions are 28 kJ/mol (109%) too favourable for the four in which HF replaces a borate's OH, and 6 (47%) off on average for the rest.", "smiles": "Cl + O[O][Ti]([OH])([OH])[NH][Ti]([OH])([OH])[OH] >> O[O][Ti]([OH])([OH])[Cl] + [NH2][Ti]([OH])([OH])[OH]", "free_energy_at_25_C_kJ_per_mol": {"ωB97M-V": -83.7, "PBE0-D3(BJ)": -79.9, "r²SCAN-D4": -80.9, "LC-ωPBE-D3(BJ)": -78.3, "CCSD(T)": -96.0, "ωB97M-V in C-PCM": -76.9}, "energy_without_thermal_terms_by_ωB97M-V_kJ_per_mol": -83.5}, "starts_in_the_search": 8799, "doubts": ["Some of these results are doubtful; see the notes after them."], "series": ["Ti(OH)₂–NHTi(OH)₃, with OH or OOH on the centre, in which what changes is the number of OOH groups on the centre", "Ti(OOH)(OH)₂–NHTi(OH)₃ with each etchant"], "structures_ang": {"the separate cluster": ["O 0.306 1.453 1.541", "O -0.389 2.413 0.696", "Ti 0.699 1.477 -0.501", "O -0.212 1.579 -2.054", "O 2.331 2.186 -0.757", "N 0.823 -0.584 -0.375", "Ti -0.826 -1.591 0.425", "O -0.344 -3.295 0.944", "O -1.180 -0.556 1.719", "O -2.134 -1.607 -0.872", "H -0.382 0.675 1.721", "H -1.145 1.363 -2.215", "H 2.814 2.800 -0.179", "H 1.059 -0.968 -1.298", "H -0.162 -3.550 1.862", "H 1.618 -0.811 0.239", "H -2.877 -0.984 -0.896"], "the reactants' complex": ["O -1.461 2.606 -1.028", "O -0.787 3.166 0.133", "Ti 0.618 2.342 -0.834", "O 1.173 3.543 -2.069", "O 2.042 1.948 0.174", "N 0.316 0.584 -1.849", "Ti -0.847 -0.947 -0.864", "O -1.448 -2.238 0.690", "O -2.348 0.252 -0.746", "O 0.063 -2.498 2.838", "Cl 2.466 -0.507 2.109", "O 1.144 -1.720 -0.457", "O -1.226 -1.944 -2.116", "O -0.306 0.389 1.004", "H -1.915 1.707 -0.763", "H 2.103 3.758 -2.254", "H 2.270 1.254 0.835", "H -0.174 0.796 -2.724", "H -1.684 -3.141 0.424", "H -3.074 0.129 -1.377", "H -0.372 -2.192 3.650", "H 1.220 0.187 -2.124", "H 1.640 -1.375 0.328", "H 1.199 -2.688 -0.401", "H 0.843 -1.911 2.732", "H -0.889 -2.317 1.523", "H -1.026 0.658 1.593", "H 0.461 0.160 1.573"], "saddle 1": ["O 2.238 1.083 -1.656", "O 1.441 2.294 -1.650", "Ti 1.386 1.698 0.137", "O 2.867 2.441 0.887", "O -0.325 2.398 0.331", "N 1.100 -0.317 0.406", "Ti -0.238 -1.441 -0.863", "O 0.771 -0.822 -2.385", "O 0.282 -2.967 -0.578", "O -1.664 -1.206 0.694", "Cl 0.838 1.610 3.078", "O -1.582 0.690 -1.411", "O -1.945 -2.007 -2.051", "O -1.015 -0.919 3.220", "H 1.629 0.327 -2.064", "H 2.898 2.556 1.853", "H 0.856 -0.480 1.387", "H 2.010 -0.775 0.271", "H 1.324 -1.471 -2.848", "H -1.274 1.388 -0.787", "H -1.399 -1.132 1.664", "H -2.406 -2.831 -1.819", "H -1.330 1.015 -2.289", "H -0.603 2.486 1.261", "H -2.630 -1.324 -2.152", "H -2.320 -0.508 0.535", "H -0.424 -0.130 3.269", "H -0.483 -1.655 3.562"], "intermediate 1": ["O 2.496 -0.278 -1.535", "O 1.318 -1.127 -1.476", "Ti -0.030 0.058 -2.193", "O 0.814 -0.644 -4.099", "O -1.432 -0.808 -2.070", "N -0.123 1.232 -0.442", "Ti 0.717 0.765 1.449", "O 2.304 0.731 0.949", "O 0.939 -0.146 3.443", "O 0.469 2.415 2.281", "Cl -0.425 2.013 -3.511", "O -2.245 -1.576 0.405", "O 0.380 -1.353 1.039", "O -1.698 0.505 2.099", "H 2.534 0.097 -0.608", "H 0.976 -1.600 -4.159", "H -1.109 1.465 -0.291", "H 0.322 2.124 -0.686", "H -2.189 1.321 1.917", "H 0.786 -1.105 3.468", "H 1.206 3.042 2.347", "H 0.813 -1.495 0.161", "H -2.080 -1.357 -0.546", "H -2.829 -2.349 0.420", "H -0.569 -1.599 0.896", "H 0.382 -0.383 -4.928", "H 0.380 0.234 4.142", "H -2.108 -0.183 1.528"], "held point 1": ["O 2.782 0.096 -1.134", "O 1.783 0.052 -0.094", "Ti 1.044 1.852 0.277", "O 0.321 1.888 -1.643", "O 2.308 2.882 0.186", "N -1.363 -0.835 1.048", "Ti -2.115 -0.971 -0.690", "O -3.770 -0.330 -0.255", "O -1.699 0.412 -1.970", "O -2.584 -2.625 -1.358", "Cl -0.852 3.085 0.971", "O 2.081 -1.262 2.276", "O 1.084 1.178 2.280", "O -0.041 -1.578 -1.130", "H 3.612 0.149 -0.626", "H -0.503 1.279 -1.821", "H -1.837 -0.401 1.838", "H -0.427 -1.138 1.314", "H -4.003 0.562 0.045", "H 2.175 -1.052 1.319", "H -2.041 -3.422 -1.259", "H 1.456 0.262 2.453", "H 2.987 -1.355 2.611", "H -2.449 0.960 -2.246", "H 0.268 1.266 2.798", "H 0.968 1.718 -2.347", "H 0.154 -1.706 -2.070", "H 0.664 -0.967 -0.774"], "the products' complex": ["O -0.969 1.921 2.171", "O 0.478 1.844 1.971", "Ti -0.365 2.977 0.722", "O 1.015 -0.589 0.913", "O 0.356 4.604 1.083", "N 0.788 -2.634 -0.913", "Ti -0.731 -1.784 0.490", "O 0.156 2.185 -0.887", "O -2.062 -2.669 -0.430", "O 2.425 0.565 -1.062", "Cl -2.569 3.537 0.186", "O -0.263 -3.086 1.701", "O -1.660 -0.640 1.542", "O -0.858 -0.329 -1.202", "H 1.699 1.228 -1.100", "H 0.849 -2.083 -1.772", "H 0.312 5.380 0.501", "H 0.540 -3.588 -1.188", "H -1.985 -3.587 -0.733", "H 0.073 2.680 -1.720", "H -0.513 0.589 -1.074", "H -0.012 -3.990 1.456", "H 1.730 -2.678 -0.515", "H 0.816 0.265 1.377", "H 2.402 0.118 -1.922", "H -1.492 0.307 1.775", "H 1.604 -0.313 0.161", "H -1.765 -0.232 -1.531"], "saddle 2": ["O 1.456 2.312 -0.639", "O 0.893 1.202 -1.367", "Ti -1.156 0.901 -1.387", "O -2.401 -0.437 -0.822", "O -1.951 2.238 -1.925", "N -1.002 1.416 0.726", "Ti -0.016 0.120 1.959", "O 1.508 1.162 1.856", "O 0.735 -1.379 1.172", "O -0.448 0.222 3.707", "Cl -0.651 -0.279 -3.476", "O 2.278 -0.718 -0.865", "O 1.705 -2.351 -2.853", "O -1.879 -0.997 1.670", "H 1.572 1.944 0.276", "H 1.778 -1.085 -0.078", "H -1.975 1.523 1.028", "H -0.581 2.347 0.781", "H 1.724 1.853 2.503", "H 0.234 -2.205 1.083", "H -0.783 -0.492 4.274", "H 2.348 -2.375 -3.579", "H 1.645 0.211 -1.145", "H 0.960 -1.809 -3.190", "H 2.156 -1.381 -1.612", "H -3.338 -0.345 -1.048", "H -2.614 -0.718 2.238", "H -2.194 -0.880 0.715"], "intermediate 2": ["O 1.671 2.267 -0.935", "O 1.313 1.242 -1.878", "Ti -0.757 0.376 -2.062", "O -2.092 -0.929 -1.689", "O -1.514 1.579 -2.894", "N -0.900 1.019 -0.044", "Ti 0.054 -0.368 1.244", "O 1.467 0.843 1.296", "O 0.688 -1.395 -0.177", "O 0.371 -1.425 2.701", "Cl 0.448 -0.880 -3.711", "O 3.012 -0.634 -1.317", "O -1.219 0.717 2.690", "O -1.813 -1.444 0.871", "H 1.666 1.782 -0.057", "H 2.256 -1.087 -0.862", "H -1.901 1.114 0.150", "H -0.509 1.958 0.071", "H 2.254 0.664 1.835", "H 0.322 -2.273 -0.369", "H -0.045 -1.504 3.572", "H -1.461 1.639 2.508", "H 2.049 0.547 -1.783", "H -0.956 0.686 3.624", "H 3.236 -1.203 -2.069", "H -2.989 -0.797 -2.030", "H -2.572 -1.166 1.408", "H -2.075 -1.328 -0.093"], "held point 2": ["O 2.910 1.170 -1.566", "O 2.579 0.283 -0.486", "Ti 1.677 1.183 1.277", "O 0.581 2.097 -0.259", "O 2.696 2.380 1.736", "N -0.380 -1.815 0.660", "Ti -0.664 -1.373 -1.158", "O -2.656 -0.839 -0.455", "O -0.697 0.434 -1.752", "O -1.420 -2.697 -2.166", "Cl 2.566 -0.795 2.266", "O -2.392 1.017 1.415", "O 0.148 1.292 2.372", "O 1.179 -1.519 -1.571", "H 3.860 0.984 -1.684", "H -0.062 2.747 0.063", "H -1.079 -1.698 1.392", "H 0.544 -1.967 1.065", "H -3.203 -1.562 -0.109", "H -1.460 1.114 1.745", "H -1.806 -3.517 -1.822", "H 0.147 1.896 3.130", "H -2.636 1.894 1.084", "H -1.547 0.833 -1.997", "H -2.612 -0.136 0.261", "H 0.066 1.459 -0.866", "H 2.043 -0.483 -0.944", "H 1.618 -2.382 -1.632"]}, "notes_on_the_results": {"doubts": ["The highest point of the climb is held point 1, and no saddle, so the barrier is only a rough one."]}, "run_times": ["search by a learned potential (OrbMol-v2) plus a model of solvation (28 atoms): 777 s on 32 vCPUs (Intel Xeon).", "convergence of saddles, with the descents to their ends, by B3LYP-D4 in C-PCM water, in PySCF, 10 runs (28 atoms): 700 to 1,900 s each on 16 vCPUs (AMD EPYC, Intel Xeon).", "relaxation of the lowest candidates by B3LYP-D4 in C-PCM water, in PySCF, 11 runs (28 atoms): 509 to 863 s each on 16 vCPUs (AMD EPYC, Intel Xeon).", "search by a learned potential (OrbMol-v2) plus a model of solvation, 11 runs (10 to 28 atoms): 38 to 1,399 s each on 16 vCPUs (AMD EPYC, Intel Xeon).", "vibrations by B3LYP-D4 in C-PCM water, in PySCF, 12 runs (28 atoms): 786 to 2,039 s each on 32 vCPUs (AMD EPYC, Intel Xeon).", "def2-TZVPD single points in PySCF, in four functionals in SMD water, and in ωB97M-V also in C-PCM and a vacuum, 16 runs (28 atoms): 1,208 to 2,068 s each on 8 vCPUs (AMD EPYC, Intel Xeon).", "relaxed scan of a bond by B3LYP-D4 in C-PCM water, in PySCF (28 atoms): 750 s on 16 vCPUs (Intel Xeon).", "relaxation of the lowest candidates by B3LYP-D4 in C-PCM water, in PySCF (17 atoms): 375 s on 8 vCPUs (AMD EPYC).", "vibrations by B3LYP-D4 in C-PCM water, in PySCF (17 atoms): 475 s on 16 vCPUs (AMD EPYC).", "relaxation of the lowest candidates by B3LYP-D4 in C-PCM water, in PySCF, 4 runs (2 to 11 atoms): 16 to 324 s each on 4 vCPUs (AMD EPYC).", "vibrations by B3LYP-D4 in C-PCM water, in PySCF, 4 runs (2 to 11 atoms): 7 to 170 s each on 4 vCPUs (AMD EPYC, Intel Xeon).", "search by a learned potential (OrbMol-v2) plus a model of solvation, 3 runs (2 to 10 atoms): 9 to 238 s each on 4 vCPUs (AMD EPYC).", "def2-TZVPD single points in PySCF, in four functionals in SMD water, and in ωB97M-V also in C-PCM and a vacuum, 5 runs (2 to 17 atoms): 9 to 660 s each on 4 vCPUs (AMD EPYC)."]}